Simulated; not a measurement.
{"formula": "SbO(PO4)", "space_group": "C2/c", "property": "Seebeck coefficient against doping and temperature", "of": {"carriers": "holes"}, "method": {"name": "Boltzmann equation at a constant relaxation time, on r²SCAN's bands with spin–orbit coupling", "program": "The DFT code and BoltzTraP2 26.3.1"}, "notes": ["BoltzTraP2 interpolated the bands from 117 k-points that symmetry leaves distinct, and misses further points near the edges by about 2 meV.", "Each mass is that of one parabolic band with as many holes and the same conductivity or Seebeck coefficient.", "The values without an axis are for grains of all orientations side by side. In so low a symmetry the axes are the conductivity's principal ones, which are found anew at each doping and temperature.", "While one sign of carrier conducts, the coefficient depends on how the relaxation time changes with energy, and not on its length. The second set of values has scattering in proportion to the density of states, which in doped crystals missed measurements by more, nearly always falling short, and sometimes had the wrong sign.", "Doping only moves the Fermi level in the static crystal's bands, which is crude at 10²¹ per cm³. Phonon drag and polarons are left out, and whether the crystal can be so doped or so heated isn't calculated.", "The remaining notes are on the crystal's structure and ground state.", "The gap in r²SCAN is typically 20 to 30% too narrow, by our tests."], "caution": "Some of these results are doubtful; see the notes after them.", "structure": {"cell": {"a": 6.794, "b": 8.089, "c": 7.06, "beta": 115.98}, "sites": [["Sb", "4a", 0, 0, 0], ["P", "4e", 0, 0.3323, 0.25], ["O", "4e", 0, 0.9097, 0.25], ["O", "8f", 0.0903, 0.2234, 0.1271], ["O", "8f", 0.1837, 0.4425, 0.4033]], "relaxed_in": "r²SCAN", "starting_structure": "a measured one from the Crystallography Open Database"}, "values": {"net_doping_per_cm3": [1e+18, 1e+19, 1e+20, 1e+21], "seebeck_coefficient_microvolt_per_K": {"300 K": [736, 538, 343, 162], "600 K": [820, 622, 424, 229], "900 K": [862, 663, 465, 268]}, "seebeck_coefficient_with_scattering_by_density_of_states_microvolt_per_K": {"300 K": [622, 425, 234, 89], "600 K": [750, 552, 355, 171], "900 K": [813, 614, 417, 224]}, "seebeck_coefficient_by_axis_microvolt_per_K": {"best conducting": {"300 K": [754, 556, 359, 169], "600 K": [817, 619, 421, 224], "900 K": [857, 659, 460, 264]}, "second": {"300 K": [720, 522, 328, 153], "600 K": [819, 621, 423, 231], "900 K": [859, 661, 462, 265]}, "third": {"300 K": [717, 519, 326, 157], "600 K": [831, 633, 436, 246], "900 K": [885, 687, 489, 294]}}, "conductivity_over_relaxation_time_1e18_per_ohm_m_s": {"300 K": [0.0061, 0.061, 0.6, 5.2], "600 K": [0.004, 0.04, 0.4, 3.7], "900 K": [0.0031, 0.031, 0.31, 2.9]}, "conductivity_over_relaxation_time_by_axis_1e18_per_ohm_m_s": {"best conducting": {"300 K": [0.0087, 0.087, 0.86, 8.1], "600 K": [0.0061, 0.061, 0.6, 5.6], "900 K": [0.0045, 0.045, 0.45, 4.3]}, "second": {"300 K": [0.0072, 0.071, 0.69, 5.6], "600 K": [0.0045, 0.045, 0.44, 4.1], "900 K": [0.0034, 0.034, 0.34, 3.2]}, "third": {"300 K": [0.0024, 0.024, 0.23, 1.8], "600 K": [0.0015, 0.015, 0.15, 1.4], "900 K": [0.0013, 0.013, 0.13, 1.2]}}, "fermi_level_below_the_valence_band_top_eV": {"300 K": [-0.15, -0.09, -0.03, 0.04], "600 K": [-0.37, -0.26, -0.14, -0.01], "900 K": [-0.62, -0.44, -0.26, -0.08]}, "conductivity_mass_in_electron_masses": {"300 K": [4.6, 4.6, 4.7, 5.5], "600 K": [7.0, 7.0, 7.1, 7.6], "900 K": [9.2, 9.2, 9.2, 9.7]}, "seebeck_mass_in_electron_masses": {"300 K": [6.5, 6.6, 6.6, 6.8], "600 K": [6.3, 6.3, 6.3, 6.1], "900 K": [5.8, 5.8, 5.8, 5.7]}, "highest_power_factor_over_relaxation_time_1e10_W_per_m_K2_s": {"300 K": 14, "600 K": 19, "900 K": 21}, "doping_at_that_power_factor_per_cm3": {"300 K": 9e+20, "600 K": 1e+21, "900 K": 1e+21}, "seebeck_coefficient_at_that_power_factor_microvolt_per_K": {"300 K": 170, "600 K": 229, "900 K": 268}, "gap_of_these_bands_eV": 3.7}, "ground_state": {"method": "r²SCAN", "program": "dft", "energy_above_hull_meV_per_atom": 0, "magnetic_order": "none"}, "notes_on_the_results": {"notes": ["The bands have a gap of 3.70 eV, against a gap of 3.70 eV without spin–orbit coupling.", "Within 0.3 eV of their top, the valence bands have maxima at Γ (one valley), at the zone-boundary point k = (0.5, 0.5, 0) (2 valleys, 0.04 eV lower), at a point near k = (0.56, 0, 0.22) (2 valleys, 0.13 eV lower), at the zone-boundary point k = (0, 0, 0.5) (one valley, 0.25 eV lower) and further off at other points. Here k is in the reciprocal axes of the conventional cell. Valleys with a barrier of under 15 meV between them count as one.", "The highest power factor is sought among the dopings of 10¹⁷ to 10²¹ per cm³ that give the coefficient the carriers' own sign, and leave the Fermi level within 0.5 eV of the gap. At 600 and 900 K it is still rising at one of those limits.", "The remaining notes are on the crystal's structure and ground state.", "Learned potentials relaxed some other structures of this formula and put them higher, and DFT didn't calculate them, so one may still be lower."], "on_the_method": {"known_error": "In our only tests with gaps over 1 eV in r²SCAN, on three oxides and TiCoSb, whose gaps reach 2.2 eV, it fell short of all 14 measured coefficients, typically by a third."}}, "run_times": {"this_property": ["r²SCAN+SOC single point with band energies, 3 runs (14 atoms, 63 k-points): from 12 s (bands at 5 k-points) to 17 s (bands at 68 k-points) on 16 vCPUs (AMD EPYC), summing to 45 s.", "BoltzTraP2, band interpolation and Boltzmann transport (14 atoms, 10 bands, 117 irreducible k-points): 9 s on 4 vCPUs (AMD EPYC).", "BoltzTraP2, band interpolation and search for valleys (14 atoms, 10 bands, 117 irreducible k-points): 5 s on 4 vCPUs (AMD EPYC).", "Together these used 13 vCPU-minutes."]}}